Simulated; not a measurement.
{"formula": "Ga2GeSe", "space_group": "I-42d", "property": "Seebeck coefficient against doping and temperature", "of": {"carriers": "holes"}, "method": {"name": "Boltzmann equation at a constant relaxation time, on r²SCAN's bands with spin–orbit coupling", "program": "Our DFT code and BoltzTraP2 26.3.1", "known_error": "In our tests on 18 doped crystals with gaps under 1 eV in r²SCAN, it missed 76 measured coefficients by 24 μV/K in the median, and nine in ten by under 100."}, "notes": ["BoltzTraP2 interpolated the bands from 221 k-points that symmetry leaves distinct, and misses further points near the edges by about 1 meV.", "Each mass is that of one parabolic band with as many holes and the same conductivity or Seebeck coefficient. Those are of the holes alone, and count the undoped crystal's own among them.", "The values without an axis are for grains of all orientations side by side.", "While one sign of carrier conducts, the coefficient depends on how the relaxation time changes with energy, and not on its length. The second set of values has scattering in proportion to the density of states, which in doped crystals missed measurements by more, nearly always falling short, and sometimes had the wrong sign.", "Doping only moves the Fermi level in the static crystal's bands, which is crude at 10²¹ per cm³. Phonon drag and polarons are left out, and whether the crystal can be so doped or so heated isn't calculated."], "caution": "Some of these results are doubtful; see the notes after them.", "structure": {"cell": {"a": 5.728, "c": 11.579}, "sites": [["Ga", "8d", 0.2283, 0.25, 0.125], ["Ge", "4a", 0, 0, 0], ["Se", "4b", 0, 0, 0.5]], "relaxed_in": "r²SCAN", "starting_structure": "a calculated one from the Alexandria database"}, "values": {"net_doping_per_cm3": [1e+18, 1e+19, 1e+20, 1e+21], "seebeck_coefficient_microvolt_per_K": {"300 K": [504, 312, 154, 58], "600 K": [636, 440, 254, 106], "900 K": [459, 504, 313, 140]}, "seebeck_coefficient_with_scattering_by_density_of_states_microvolt_per_K": {"300 K": [416, 225, 77, 31], "600 K": [479, 339, 162, 58], "900 K": [-471, 190, 222, 83]}, "seebeck_coefficient_by_axis_microvolt_per_K": {"a": {"300 K": [505, 312, 156, 58], "600 K": [637, 441, 255, 104], "900 K": [460, 503, 312, 138]}, "c": {"300 K": [504, 311, 152, 59], "600 K": [635, 438, 253, 109], "900 K": [455, 506, 316, 146]}}, "conductivity_over_relaxation_time_1e18_per_ohm_m_s": {"300 K": [0.048, 0.48, 4.6, 42], "600 K": [0.045, 0.45, 4.4, 40], "900 K": [0.053, 0.42, 4.1, 38]}, "conductivity_over_relaxation_time_by_axis_1e18_per_ohm_m_s": {"a": {"300 K": [0.048, 0.48, 4.6, 43], "600 K": [0.045, 0.45, 4.4, 41], "900 K": [0.053, 0.42, 4.2, 39]}, "c": {"300 K": [0.048, 0.47, 4.5, 40], "600 K": [0.044, 0.44, 4.3, 39], "900 K": [0.052, 0.41, 4.0, 38]}}, "undoped_seebeck_coefficient_microvolt_per_K": {"600 K": -479, "900 K": -316}, "undoped_seebeck_coefficient_with_scattering_by_density_of_states_microvolt_per_K": {"600 K": -582, "900 K": -367}, "undoped_seebeck_coefficient_by_axis_microvolt_per_K": {"a": {"600 K": -477, "900 K": -313}, "c": {"600 K": -482, "900 K": -321}}, "undoped_conductivity_over_relaxation_time_1e18_per_ohm_m_s": {"600 K": 0.0029, "900 K": 0.063}, "undoped_conductivity_over_relaxation_time_by_axis_1e18_per_ohm_m_s": {"a": {"600 K": 0.003, "900 K": 0.063}, "c": {"600 K": 0.0029, "900 K": 0.063}}, "undoped_carriers_of_each_sign_per_cm3": {"600 K": 6700000000000000.0, "900 K": 1.8e+17}, "fermi_level_below_the_valence_band_top_eV": {"300 K": [-0.08, -0.02, 0.07, 0.24], "600 K": [-0.23, -0.11, 0.02, 0.22], "900 K": [-0.41, -0.23, -0.04, 0.2]}, "conductivity_mass_in_electron_masses": {"300 K": [0.58, 0.59, 0.62, 0.68], "600 K": [0.63, 0.63, 0.64, 0.7], "900 K": [0.67, 0.67, 0.68, 0.74]}, "seebeck_mass_in_electron_masses": {"300 K": [1.1, 1.1, 1.4, 2.0], "600 K": [1.5, 1.5, 1.6, 1.9], "900 K": [1.7, 1.7, 1.8, 1.9]}, "highest_power_factor_over_relaxation_time_1e10_W_per_m_K2_s": {"300 K": 15, "600 K": 46, "900 K": 76}, "doping_at_that_power_factor_per_cm3": {"300 K": 5e+20, "600 K": 8e+20, "900 K": 9e+20}, "seebeck_coefficient_at_that_power_factor_microvolt_per_K": {"300 K": 83, "600 K": 121, "900 K": 146}, "with_a_coefficient_of_at_least_100_microvolt_per_K": {"highest_power_factor_over_relaxation_time_1e10_W_per_m_K2_s": {"300 K": 15}, "doping_at_that_power_factor_per_cm3": {"300 K": 3e+20}, "seebeck_coefficient_at_that_power_factor_microvolt_per_K": {"300 K": 100}}, "gap_of_these_bands_eV": 0.75}, "ground_state": {"method": "r²SCAN", "program": "our DFT code", "energy_above_hull_meV_per_atom": 0, "magnetic_order": "none"}, "repeats": [{"of": "Boltzmann transport at a constant relaxation time", "report": ["It rests on VASP's bands in r²SCAN, with spin–orbit coupling. Only the bands were repeated. Any amount by which they were moved apart is set by the first code's gaps, and is unchecked. The interpolation, the sums and what is assumed of the scattering are the same for both codes.", "The bands then have a gap of 0.73 eV.", "At the same dopings, the Seebeck coefficients in μV/K are 503, 311, 154 and 58 at 300 K; 635, 439, 254 and 105 at 600 K; 407, 502, 312 and 140 at 900 K.", "Undoped, the coefficient is −462 at 600 K; −304 at 900 K.", "The doped conductivities over the relaxation time, in 10¹⁸/(Ω m s), are 0.048, 0.48, 4.6 and 42 at 300 K; 0.045, 0.45, 4.4 and 41 at 600 K; 0.057, 0.42, 4.2 and 38 at 900 K."], "run_times": {"this_calculation": ["BoltzTraP2, band interpolation and Boltzmann transport (8 atoms, 14 bands, 212 irreducible k-points): 11 s on 4 vCPUs (Intel Xeon).", "BoltzTraP2, band interpolation and search for valleys (8 atoms, 14 bands, 212 irreducible k-points): 10 s on 4 vCPUs (Intel Xeon)."]}}], "notes_on_the_results": {"notes": ["The undoped crystal's own electrons and holes change the coefficient by 10 μV/K or more up to 10¹⁸ per cm³ at 900 K, and the second set's often at heavier doping and lower temperature too. Those values hang on the gap, and on giving electrons and holes the same relaxation time. r²SCAN usually makes a gap too narrow. HSE06 gives these bands a gap of 1.14 eV.", "The bands have a gap of 0.75 eV, against a gap of 0.84 eV without spin–orbit coupling.", "Within 0.3 eV of their top, the valence bands have maxima at Γ (one valley, shared by 2 bands) and at Γ (one valley, 0.28 eV lower).", "The undoped values hang on the gap, and the coefficient above all on the assumption that electrons and holes have the same relaxation time. At 600 K they hold only for a perfect crystal, since a real one's defects can outnumber so few carriers. At 300 K the gap is too wide for the sums to give them.", "The highest power factor is sought among the dopings of 10¹⁷ to 10²¹ per cm³ that give the coefficient the carriers' own sign, and leave the Fermi level within 0.5 eV of the gap. At 300 K its coefficient is under 100 μV/K in size, so the carriers' own conduction of heat would leave a poor thermoelectric.", "The remaining notes are on the crystal's structure and ground state.", "At its size, the gap in r²SCAN is typically 20 to 40% too narrow, by our tests, and can be under half the real one."]}, "run_times": {"this_property": ["Our DFT code, r²SCAN+SOC single point with band energies, 4 runs (8 atoms, 5×5×5 k-mesh): from 15 s (bands at 16 k-points) to 31 s (bands at 114 k-points) on 16 vCPUs (AMD EPYC), summing to 90 s.", "BoltzTraP2, band interpolation and Boltzmann transport (8 atoms, 14 bands, 221 irreducible k-points): 10 s on 4 vCPUs (AMD EPYC).", "BoltzTraP2, band interpolation and search for valleys (8 atoms, 14 bands, 221 irreducible k-points): 10 s on 4 vCPUs (AMD EPYC).", "Together these used 25 vCPU-minutes."]}}